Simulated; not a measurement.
{"title": "Dissociative adsorption, on bare wurtzite ZnO(10-10): ZnEt₂ dissociates at its bond to Et", "sort": "dissociative adsorption", "process": "Steps of this sort occur in chemical vapour and atomic layer deposition. These molecules and this surface are one of many combinations that were calculated for comparison, and need not be a working process.", "equation": "ZnEt₂ → ZnEt* + Et*", "notation": "A star marks what is bound to the surface. Et is ethyl.", "surface": "bare wurtzite ZnO(10-10)", "molecules": ["ZnEt₂, diethylzinc (DEZ)"], "series": [{"series": "on several surfaces: ZnEt₂ dissociates at its bond to Et", "what_changes": "the surface", "here": "bare wurtzite ZnO(10-10)"}, {"series": "on bare wurtzite ZnO(10-10): ZnEt₂ loses one Et after another, the first as it arrives from the gas", "what_changes": "the number of ligands already lost", "here": 0}], "method": {"slab": "The slab was cut from the bulk crystal, with 4 bilayers, of which the lowest 2 are held. Its back is bare and relaxed. The cell has r²SCAN+rVV10's own lattice constants. For this record DFT relaxed all but the 64 held atoms of the slab's 128 (Zn₆₄O₆₄), in a periodic cell of 12.90 by 10.39 Å at 90° (1.34 nm²) that is 27.5 Å high.", "dft": "Plane-wave PAW DFT in our DFT code, with a cutoff of 540 eV (around which the plane waves fade out), the Γ point alone, Gaussian smearing of 0.01 eV and a dipole correction. Each gas is one molecule in a box, at the same cutoff. Structures were converged on r²SCAN+rVV10's own forces, to 0.03 eV/Å unless a doubt says otherwise, by our optimiser, in which a learned potential only chooses the next point. Each energy is then a single point with a search for lower electronic states, magnetic ones included. The values in HSE06-D3(BJ), rev-vdW-DF2 and RPBE are such single points on r²SCAN+rVV10's structures, and not those methods' own minima or saddles. RPBE has no dispersion term, so can put a state that dispersion binds, as it does a large adsorbed molecule, far too high.", "search": "Paths were searched with the potential PET-MAD (PET-MAD-S 1.6, learned from r²SCAN without spin), with D3(BJ) added. From 8 choices of reacting atoms it relaxed 224 poses with the bonds half made, tried to climb from 32 of them to saddles, and drove the bonds from 20 other starts, and found 14 paths, repeats included. The choices were of these sorts: with the molecule's Zn brought to an O atom bonded to three Zn, and its C to a Zn atom bonded to three O, across the bond between those; with the molecule's Zn brought to an O atom bonded to three Zn, and its C to a Zn atom bonded to three O; with the molecule's Zn brought to an O atom bonded to four Zn, and its C to a Zn atom bonded to three O, across the bond between those. A second learned potential made 179 further searches for saddles and relaxed 200 poses of the adsorbed gas. The path that is given began as the second potential's proposal. 6 of the lowest paths were then tried in DFT. The record gives one that runs downhill from the gas if there is one, and otherwise the lowest, preferring those without side reactions. Each saddle has a negative curvature in DFT, and was followed down on both sides. A lower path, or another reaction altogether, may exist. Any barrier between the gas and the path's start wasn't searched for in DFT.", "zero_point_terms": "They are harmonic, from the vibrations of 19 atoms at and around the reacting bonds, with all the others held. Each is for r²SCAN+rVV10's own states, and needn't suit a method whose value is between others. None is given for a value whose free molecule isn't wholly among those atoms. ", "warnings": "The optimiser's points go through the program's interface for dynamics, which can warn of a trajectory's energy whenever the search jumps to an unrelated structure. A real change of electronic state at a given structure shows against its single point, and is then listed as a doubt."}, "known_errors": ["This sort of step missed our check against measurements. Against 2 measured activation energies of water's and methanol's sticking on Si(001), with zero-point terms added, r²SCAN+rVV10 was off by 0.45 eV on average (123% of their mean size), and too low in each. On the same structures the error was 0.27 eV (74%) in HSE06-D3(BJ), 0.33 eV (92%) in rev-vdW-DF2, 0.15 eV (40%) in RPBE. An apparent activation energy of sticking is only a rough measure of the saddle's energy from the gas. No precursor was checked.", "In 97 random steps of this kind, searched with one potential, a second search with twice the tries found a path more than 0.1 eV lower, or one with no barrier, in 16, where barriers averaged 0.9 eV. Three slower ones hadn't ended, and neither search can find a mechanism that wasn't among its routes.", "On our structures, mostly of non-metals, VASP's single points repeated 133 of r²SCAN+rVV10's barriers to 0.008 eV on average (1% of their mean size), and 159 reaction energies to 0.012 eV (1%). A finer k-mesh moved such values by under 0.01 eV on average (under 1%), and by 0.17 eV at most.", "Energies are electronic ones, extrapolated to no smearing, with no zero-point, thermal or entropy terms and no spin–orbit coupling. They hold for this slab and coverage, and the slab's size wasn't varied for this case."], "doubts": ["Some of these results are doubtful; see the notes after them."], "reacting_bonds": {"site_and_mechanism": "with the molecule's Zn brought to an O atom bonded to three Zn, and its C to a Zn atom bonded to three O", "bonds_to_form": ["Zn129–O128", "C138–Zn114"], "bonds_to_break": ["Zn129–C138"]}, "outcome": "One saddle was found on the path. The path's largest rise is from intermediate 1 to the path's end.", "values": [{"quantity": "barrier", "definition": "The energy of the saddle less that of the path's start.", "eV": {"r²SCAN+rVV10": 0.03, "HSE06-D3(BJ)": 0.06, "rev-vdW-DF2": -0.05, "RPBE": -0.09}, "agreement": "The slab's 3 methods with dispersion disagree on the sign, and span 0.11 eV.", "zero_point_term_to_add_eV": {"r²SCAN+rVV10": 0.0}}, {"quantity": "saddle's energy from the gas", "definition": "The energy of the saddle less that of the reactants apart. It's negative where the saddle lies below the gas's level.", "eV": {"r²SCAN+rVV10": -1.78, "HSE06-D3(BJ)": -1.74, "rev-vdW-DF2": -1.4, "RPBE": -0.27}, "agreement": "The slab's 3 methods with dispersion agree on the sign, and span 0.38 eV, or 21% of r²SCAN+rVV10's value. RPBE, without dispersion, has the same sign as r²SCAN+rVV10."}, {"quantity": "largest rise", "definition": "Each method's own largest rise from one state to a later one, between the reactants and the products, among the states that it calculated. In r²SCAN+rVV10 it's from intermediate 1 to the path's end.", "eV": {"r²SCAN+rVV10": 0.12, "HSE06-D3(BJ)": 0.1, "rev-vdW-DF2": 0.11, "RPBE": 0.06}, "agreement": "The slab's 3 methods with dispersion span 0.02 eV, or 17% of r²SCAN+rVV10's value.", "zero_point_term_to_add_eV": {"r²SCAN+rVV10": -0.01}}, {"quantity": "adsorption energy", "definition": "The energy of the path's start less that of the reactants apart. It's negative where the gas binds, before it reacts. Only places near the reacting sites were searched.", "eV": {"r²SCAN+rVV10": -1.8, "HSE06-D3(BJ)": -1.8, "rev-vdW-DF2": -1.35, "RPBE": -0.18}, "agreement": "The slab's 3 methods with dispersion agree on the sign, and span 0.45 eV, or 25% of r²SCAN+rVV10's value. RPBE, without dispersion, has the same sign as r²SCAN+rVV10."}, {"quantity": "reaction energy", "definition": "The energy of the path's end less that of the reactants apart. It's negative where the step releases energy. The product is the minimum in which this path ends, and may not be the lowest.", "eV": {"r²SCAN+rVV10": -1.78, "HSE06-D3(BJ)": -1.7, "rev-vdW-DF2": -1.39, "RPBE": -0.23}, "agreement": "The slab's 3 methods with dispersion agree on the sign, and span 0.39 eV, or 22% of r²SCAN+rVV10's value. RPBE, without dispersion, has the same sign as r²SCAN+rVV10."}, {"quantity": "reaction energy to the lowest product found", "definition": "The same equation's energy, to the lowest product of a separate search over sites and conformers, which a learned potential proposed and DFT relaxed. No path to that product was calculated. This case's series take this value. Its route or site, before it relaxed: with the molecule's Zn brought to an O atom bonded to three Zn, and its C to a Zn atom bonded to three O, across the bond between those. In it Zn120 is bonded to C138, O112, O106 and O128; O128 is bonded to Zn129, Zn98, Zn104 and Zn120; Zn129 is bonded to O128 and C131; C138 is bonded to H142, H143, C137 and Zn120.", "eV": {"r²SCAN+rVV10": -1.83, "HSE06-D3(BJ)": -1.73, "rev-vdW-DF2": -1.48, "RPBE": -0.35}, "agreement": "The slab's 3 methods with dispersion agree on the sign, and span 0.35 eV, or 19% of r²SCAN+rVV10's value. RPBE, without dispersion, has the same sign as r²SCAN+rVV10."}], "notes": ["Where two minima follow each other on the path, the saddle between them wasn't located. They can differ in conformation or in bonding.", "In the potential, 7 of the 14 paths that were found reached the product with no saddle.", "No rate is given, since the barrier or the vibrations that were calculated don't support one."], "states": {"about": "All of these are r²SCAN+rVV10's, unless a key names another method. An atom's number is its place in the cell, and a bonded neighbour is any atom within about 1.3 times the sum of the covalent radii, which at a saddle can be a mere contact. Energies count from the surface before the step, with any arriving gas far away. An imaginary wavenumber is from DFT's curvature along a direction that the optimiser's model gave, so its size is a lower limit. A slab's gap and edges are those of the whole thin slab at its k-points, surface states and underside included, so they aren't the material's own. Where a molecule has no bound empty level, its LUMO is a state of its box. The dipole is the whole cell's, and is positive where its positive end is on top.", "in_order": [{"state": "the surface before the step", "is": "a minimum", "bonded_neighbours_Å": {"Zn114": "O122 1.84, O106 1.91, O108 1.91", "O128": "Zn120 1.84, Zn98 1.91, Zn104 1.91"}, "bader_charges_e": {"Zn114": 1.25, "O128": -1.24}, "gap_eV": {"r²SCAN+rVV10": 1.26, "HSE06-D3(BJ)": 2.55}, "band_edges_from_the_vacuum_eV": {"r²SCAN+rVV10": {"highest_filled": -5.89, "lowest_empty": -4.63}, "HSE06-D3(BJ)": {"highest_filled": -6.7, "lowest_empty": -4.15}}, "dipole_e_Å": -0.01}, {"state": "the arriving gas", "is": "a molecule of ZnC₄H₁₀", "lengths_Å": {"Zn129–C138": 1.93}, "bonded_neighbours_Å": {"Zn129": "C138 1.93, C131 1.93", "C138": "H142 1.10, H143 1.10, C137 1.53, Zn129 1.93"}, "bader_charges_e": {"Zn129": 0.78, "C138": -0.31}, "homo_lumo_gap_eV": {"r²SCAN+rVV10": 5.15, "HSE06-D3(BJ)": 5.59}}, {"state": "the path's start", "is": "a minimum", "energy_eV": -1.8, "lengths_Å": {"Zn129–O128": 3.49, "C138–Zn114": 2.13, "Zn129–C138": 2.19}, "bonded_neighbours_Å": {"Zn114": "O108 1.96, O106 1.97, O122 2.02, C138 2.13", "O128": "Zn120 1.86, Zn98 1.92, Zn104 1.92", "Zn129": "C131 1.95, C138 2.19, O122 1.96", "C138": "H142 1.10, H143 1.10, C137 1.54, Zn114 2.13, Zn129 2.19"}, "bader_charges_e": {"Zn114": 1.19, "O128": -1.25, "Zn129": 0.96, "C138": -0.45, "sum over the atoms from the gas": 0.17}, "gap_eV": {"r²SCAN+rVV10": 1.3, "HSE06-D3(BJ)": 2.59}, "dipole_e_Å": 0.3, "other_bonds_since_the_reactants": "O122–Zn129 formed"}, {"state": "the saddle", "is": "a saddle", "energy_eV": -1.78, "lengths_Å": {"Zn129–O128": 3.23, "C138–Zn114": 2.02, "Zn129–C138": 2.6}, "angles_deg": {"C138–Zn129–O128": 90, "Zn129–C138–Zn114": 71}, "imaginary_wavenumber_per_cm": 25, "bonded_neighbours_Å": {"Zn114": "O108 1.98, O106 2.01, O122 2.07, C138 2.02", "O128": "Zn120 1.87, Zn98 1.91, Zn104 1.92", "Zn129": "O122 1.85, C131 1.92", "C138": "H143 1.10, H142 1.10, C137 1.54, Zn114 2.02"}, "bader_charges_e": {"Zn114": 1.13, "O128": -1.26, "Zn129": 0.97, "C138": -0.36, "sum over the atoms from the gas": 0.23}, "gap_eV": {"r²SCAN+rVV10": 1.3, "HSE06-D3(BJ)": 2.44}, "dipole_e_Å": 0.27, "other_bonds_since_the_reactants": "O122–Zn129 formed"}, {"state": "intermediate 1", "is": "a minimum", "energy_eV": -1.89, "lengths_Å": {"Zn129–O128": 2.5, "C138–Zn114": 1.99, "Zn129–C138": 2.99}, "bonded_neighbours_Å": {"Zn114": "C138 1.99, O108 2.00, O106 2.05, O122 2.09", "O128": "Zn120 1.89, Zn98 1.95, Zn104 1.95", "Zn129": "O122 1.86, C131 1.92", "C138": "H143 1.09, H142 1.10, C137 1.53, Zn114 1.99"}, "bader_charges_e": {"Zn114": 1.1, "O128": -1.27, "Zn129": 0.99, "C138": -0.3, "sum over the atoms from the gas": 0.26}, "gap_eV": {"r²SCAN+rVV10": 1.24, "HSE06-D3(BJ)": 2.17}, "dipole_e_Å": 0.23, "other_bonds_since_the_reactants": "O122–Zn129 formed"}, {"state": "the path's end", "is": "a minimum", "energy_eV": -1.78, "lengths_Å": {"Zn129–O128": 2.14, "C138–Zn114": 2.0, "Zn129–C138": 3.07}, "bonded_neighbours_Å": {"Zn114": "C138 2.00, O108 2.01, O122 2.06, O106 2.06", "O128": "Zn120 1.91, Zn104 1.98, Zn98 1.99, Zn129 2.14", "Zn129": "C131 1.94, O122 1.95, O128 2.14", "C138": "H143 1.09, H142 1.10, C137 1.53, Zn114 2.00"}, "bader_charges_e": {"Zn114": 1.1, "O128": -1.28, "Zn129": 1.02, "C138": -0.3, "sum over the atoms from the gas": 0.26}, "gap_eV": {"r²SCAN+rVV10": 1.12, "HSE06-D3(BJ)": 2.01}, "dipole_e_Å": 0.13, "other_bonds_since_the_reactants": "O122–Zn129 formed"}]}, "structures": {"about": "Positions in Å of the reacting groups and the atoms that hold them, with the vacuum along +z. The slab is periodic in its plane, so two bonded atoms may be printed a cell apart. The minima and saddles are r²SCAN+rVV10's.", "the path's start": "Zn98 -0.02 10.36 14.40; Zn104 -3.20 10.36 14.53; O106 0.02 7.15 14.33; O108 3.19 7.15 14.38; Zn114 1.59 7.72 15.36; Zn120 -1.58 7.93 15.01; O122 1.61 9.73 15.23; O128 -1.57 9.75 15.35; Zn129 1.40 9.50 17.17; C130 1.43 12.33 17.72; C131 1.33 10.98 18.43; H132 1.44 13.20 18.39; H133 2.36 12.40 17.13; H134 0.57 12.48 17.05; H135 0.41 10.94 19.01; H136 2.15 10.88 19.15; C137 -0.30 7.09 17.72; C138 1.19 7.32 17.42; H139 -0.77 6.51 16.92; H140 -0.45 6.51 18.63; H141 -0.86 8.03 17.84; H142 1.74 7.57 18.34; H143 1.65 6.36 17.15", "the saddle": "Zn98 -0.04 10.34 14.33; Zn104 -3.19 10.36 14.53; O106 0.03 7.17 14.33; O108 3.17 7.18 14.40; Zn114 1.59 7.67 15.50; Zn120 -1.56 7.92 15.04; O122 1.60 9.72 15.20; O128 -1.56 9.77 15.35; Zn129 1.21 9.93 17.00; C130 0.91 12.58 17.99; C131 0.89 11.13 18.48; H132 0.76 13.30 18.79; H133 1.86 12.85 17.52; H134 0.11 12.77 17.25; H135 -0.07 10.89 18.94; H136 1.66 10.97 19.24; C137 -0.42 7.17 17.62; C138 1.09 7.36 17.44; H139 -0.80 6.39 16.95; H140 -0.69 6.84 18.63; H141 -0.98 8.10 17.45; H142 1.49 8.00 18.24; H143 1.60 6.41 17.60", "the path's end": "Zn98 0.02 10.35 14.12; Zn104 -3.14 10.36 14.57; O106 0.03 7.19 14.30; O108 3.13 7.20 14.44; Zn114 1.55 7.73 15.58; Zn120 -1.55 7.90 15.06; O122 1.47 9.77 15.29; O128 -1.42 9.78 15.38; Zn129 0.20 10.19 16.70; C130 0.75 12.72 17.92; C131 0.13 11.36 18.25; H132 0.84 13.37 18.79; H133 1.77 12.62 17.52; H134 0.16 13.28 17.18; H135 -0.90 11.48 18.59; H136 0.68 10.88 19.07; C137 -0.55 7.04 17.56; C138 0.95 7.30 17.43; H139 -0.89 6.23 16.90; H140 -0.86 6.75 18.57; H141 -1.16 7.94 17.35; H142 1.26 8.07 18.15; H143 1.49 6.39 17.72"}, "notes_on_the_results": {"doubts": ["Another proposed path, which might be lower, came to nothing in DFT. The path has a hump, at which no saddle was found."]}, "run_times": ["search for the step's paths with the learned potential PET-MAD and D3(BJ) (143 atoms): 7,500 s on 16 vCPUs (AMD EPYC).", "first guesses at the step's saddles with the learned potential PET-MAD and D3(BJ) (143 atoms): 311 s on 16 vCPUs (Intel Xeon).", "searches for saddles and their ends with a learned potential, and not DFT, 3 runs (143 atoms): 27 to 180 s each on one shared H100.", "turning groups about their bonds, with no energies: 2 s on 4 vCPUs (AMD EPYC).", "relaxations with a learned potential, and not DFT, 2 runs (143 atoms): 40 to 77 s each on one shared H100.", "checks of the proposed structures with the learned potential PET-MAD and D3(BJ), 2 runs (143 atoms): 22 to 1,119 s each on 8 vCPUs (AMD EPYC).", "r²SCAN+rVV10 relaxation in our DFT code, with the learned potential PET-MAD choosing the steps, 9 runs (128 to 143 atoms): 35 to 166 s each on 16 vCPUs (AMD EPYC, Intel Xeon).", "r²SCAN+rVV10 single point in our DFT code, with a search for lower electronic states, 13 runs (128 to 143 atoms): 58 to 339 s each on 16 vCPUs (AMD EPYC, Intel Xeon).", "r²SCAN+rVV10 relaxation of a molecule in our DFT code, with the learned potential PET-MAD choosing the steps (15 atoms): 30 s on 8 vCPUs (AMD EPYC).", "r²SCAN+rVV10 single point of a molecule in our DFT code, with a search for lower electronic states (15 atoms): 37 s on 8 vCPUs (AMD EPYC).", "r²SCAN+rVV10 search for saddles and their ends in our DFT code, with the learned potential PET-MAD choosing the steps (143 atoms): 3,595 s on 16 vCPUs (AMD EPYC).", "search for the lowest product with the learned potential PET-MAD and D3(BJ) (143 atoms): 622 s on 16 vCPUs (AMD EPYC).", "rev-vdW-DF2 single point in our DFT code, with a search for lower electronic states, 2 runs (128 to 143 atoms): 68 to 85 s each on 16 vCPUs (AMD EPYC, Intel Xeon).", "RPBE single point in our DFT code, with a search for lower electronic states, 2 runs (128 to 143 atoms): 93 to 121 s each on 16 vCPUs (Intel Xeon).", "HSE06-D3(BJ) single point in our DFT code, with a search for lower electronic states (143 atoms): 18 s on one H100.", "rev-vdW-DF2 single point of a molecule in our DFT code, with a search for lower electronic states (15 atoms): 21 s on 8 vCPUs (AMD EPYC).", "RPBE single point of a molecule in our DFT code, with a search for lower electronic states (15 atoms): 12 s on 8 vCPUs (AMD EPYC).", "HSE06-D3(BJ) single point of a molecule in our DFT code, with a search for lower electronic states (15 atoms): 31 s on 8 vCPUs (AMD EPYC).", "HSE06-D3(BJ) single point in our DFT code, with a search for lower electronic states (128 atoms): 14 s on one H200.", "rev-vdW-DF2 single points on 4 structures in our DFT code, with a search for lower electronic states (143 atoms): 419 s on 16 vCPUs (Intel Xeon).", "RPBE single points on 4 structures in our DFT code, with a search for lower electronic states (143 atoms): 329 s on 16 vCPUs (Intel Xeon).", "HSE06-D3(BJ) single points on 4 structures in our DFT code, with a search for lower electronic states (143 atoms): 69 s on one H100.", "r²SCAN+rVV10 force constants by finite differences in our DFT code, 5 runs (128 to 143 atoms): 565 to 1,534 s each on 16 vCPUs (AMD EPYC).", "r²SCAN+rVV10 force constants by finite differences in our DFT code (15 atoms): 362 s on 8 vCPUs (AMD EPYC)."]}